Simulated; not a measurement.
{"formula": "Co2RhS4", "space_group": "Imma", "property": "effective masses", "method": {"name": "r²SCAN without spin–orbit coupling or phonons, as the bare bands' conductivity masses, averaged over each edge's carriers at 300 K", "program": "The DFT code and BoltzTraP2 26.3.1", "known_error": "We have no test on magnets, whose masses depend strongly on the functional."}, "notes": ["A carrier's mass is the harmonic mean over directions.", "The distance to the next band is the least at one k-point, among the states within 0.1 eV of the edge.", "The moments are held in their order, which a real crystal may have lost at 300 K. Another order, even of nearly the same energy, can halve or double a heavy mass.", "Coordinates of k are in the reciprocal axes of the conventional cell.", "The remaining notes are on the crystal's structure and ground state.", "r²SCAN's large moments can open a gap in a chalcogenide or pnictide of Fe, Co or Ni that is really a metal, as FeSe is, though a real gap may also be over twice as wide.", "r²SCAN can choose the wrong magnetic order, or give one to a crystal that really has none."], "caution": "Some of these results are doubtful; see the notes after them.", "values": {"electron_mass_mₑ": 0.98, "electron_masses_by_direction_mₑ": {"along a": 0.73, "along c": 0.92, "along b": 1.7}, "electron_density_of_states_mass_mₑ": 1.9, "effective_density_of_conduction_states_at_300_K_per_cm3": 6.3e+19, "conduction_bottom_at": "zone-boundary point k = (0, 0, 1)", "distance_to_the_next_conduction_band_of_its_spin_eV": 0.0, "hole_mass_mₑ": 1.1, "hole_masses_by_direction_mₑ": {"along a": 0.83, "along b": 1.1, "along c": 1.8}, "hole_density_of_states_mass_mₑ": 2.1, "effective_density_of_valence_states_at_300_K_per_cm3": 7.7e+19, "valence_top_at": "zone-boundary point k = (0.5, 0.5, 0.5)", "distance_to_the_next_valence_band_of_its_spin_eV": 0.01}, "structure": {"cell": {"a": 6.781, "b": 6.86, "c": 9.65}, "sites": [["Co", "4c", 0.25, 0.25, 0.25], ["Co", "4e", 0, 0.25, 0.6252], ["Rh", "4a", 0, 0, 0], ["S", "8h", 0, 0.027, 0.2439], ["S", "8i", 0.2357, 0.25, 0.0153]], "relaxed_in": "r²SCAN", "starting_structure": "a calculated one from the Materials Project"}, "ground_state": {"method": "r²SCAN", "program": "dft", "energy_above_hull_meV_per_atom": 6, "magnetic_order": "antiferromagnetic"}, "notes_on_the_results": {"notes": ["HSE06 puts the valence top at zone-boundary point k = (0, 0.5, 0.5), so the holes' masses may differ from these.", "The gap of these bands, 0.40 eV, is well under HSE06's, 1.48, but HSE06 can overstate the gaps of such compounds, so either may be the nearer.", "The real crystal may be a metal, without these band edges."]}, "run_times": {"this_property": ["r²SCAN single point with band energies, 6 runs (14 atoms, 192 k-points, spin-polarised): from 19 s (bands at 46 k-points) to 71 s (bands at 320 k-points) on 16 vCPUs (AMD EPYC), summing to 5.2 min.", "BoltzTraP2, band interpolation and Boltzmann transport (14 atoms, 12 bands, 639 irreducible k-points): 28 s on 4 vCPUs (AMD EPYC).", "Together these used 85 vCPU-minutes."]}}